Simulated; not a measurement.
{"formula": "C10H10BrO5P", "space_group": "P-1", "property": "Bader charges", "method": {"name": "r²SCAN+rVV10, with Bader's analysis of the density", "program": "our DFT code", "known_error": "In our tests on over 100 crystals, our DFT code's and VASP's mean charges of an element differed by 0.01 e in the median, and by about 0.3 e at most, in perchlorates, where our DFT code's match a calculation with all the electrons."}, "notes": ["Sites are numbered by element in the order of the structure's list, and are given only where an element's atoms differ by 0.05 e or more.", "A Bader charge is not an oxidation state: in a salt it's usually smaller, and in an alloy it also counts how the atoms share the space.", "Our own script averages the atoms' charges, and gives any maximum of the density on a bond between two like atoms of a non-metal or metalloid to those atoms.", "The remaining notes are on the crystal's structure and ground state.", "In a crystal of molecules, the gap in r²SCAN+rVV10 was typically 35 to 45% narrower than by G₀W₀ in our tests."], "structure": {"cell": {"a": 7.07, "b": 7.77, "c": 10.569, "alpha": 68.85, "beta": 83.3, "gamma": 84.66}, "sites": [["C", "2i", 0.0175, 0.109, 0.1736], ["C", "2i", 0.076, 0.7078, 0.4533], ["C", "2i", 0.0886, 0.752, 0.5699], ["C", "2i", 0.0839, 0.2639, 0.3388], ["C", "2i", 0.1345, 0.2107, 0.2302], ["C", "2i", 0.2323, 0.7063, 0.3617], ["C", "2i", 0.2674, 0.7981, 0.59], ["C", "2i", 0.3288, 0.2494, 0.1617], ["C", "2i", 0.4072, 0.7491, 0.3868], ["C", "2i", 0.4255, 0.7959, 0.4998], ["H", "2i", 0.0607, 0.3269, 0.5653], ["H", "2i", 0.0831, 0.9777, 0.7484], ["H", "2i", 0.111, 0.4326, 0.9087], ["H", "2i", 0.1108, 0.0199, 0.1305], ["H", "2i", 0.1936, 0.3318, 0.364], ["H", "2i", 0.2186, 0.6729, 0.2722], ["H", "2i", 0.2874, 0.8297, 0.6787], ["H", "2i", 0.3892, 0.8436, 0.9709], ["H", "2i", 0.4372, 0.1715, 0.4818], ["H", "2i", 0.451, 0.6125, 0.8557], ["P", "2i", 0.1167, 0.7381, 0.9627], ["O", "2i", 0.0252, 0.3359, 0.9077], ["O", "2i", 0.226, 0.5875, 0.9211], ["O", "2i", 0.2485, 0.8557, 1.0023], ["O", "2i", 0.3998, 0.1729, 0.082], ["O", "2i", 0.4183, 0.3687, 0.1929], ["Br", "2i", 0.3759, 0.2576, 0.7343]], "relaxed_in": "r²SCAN+rVV10", "starting_structure": "a measured one from the Crystallography Open Database"}, "values": {"mean_charges_e": {"C": 0.08, "H": 0.26, "P": 3.63, "O": -1.39, "Br": -0.04}, "charges_of_unlike_sites_e": {"C1": -0.68, "C2": -0.04, "C3": 0.01, "C4": -0.02, "C5": -0.01, "C6": 0.01, "C7": -0.02, "C8": 1.63, "C9": -0.12, "C10": 0.01, "H1": 0.07, "H2": 0.06, "H3": 0.67, "H4": 0.13, "H5": 0.08, "H6": 0.11, "H7": 0.05, "H8": 0.68, "H9": 0.07, "H10": 0.66, "O1": -1.47, "O2": -1.53, "O3": -1.48, "O4": -1.24, "O5": -1.23}, "mean_basin_volumes_Å3": {"C": 10.2, "H": 4.4, "P": 3.6, "O": 16.7, "Br": 34.9}}, "ground_state": {"method": "r²SCAN+rVV10", "program": "our DFT code", "energy_above_hull_meV_per_atom": 172, "magnetic_order": "none"}, "run_times": {"this_property": ["Our DFT code, r²SCAN+rVV10 single point with Bader charges (54 atoms, 90 k-points): 34 s on 16 vCPUs (AMD EPYC)."]}}